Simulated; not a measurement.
{"material": "Sn(100) on RuSi(110) (caesium chloride structure)", "family": "metal films on silicides and a germanide", "design": {"metal": "Sn(100)", "substrate": "RuSi(110)"}, "interface": "Sn(100) on RuSi(110) (caesium chloride structure)", "metal_structure": "β-tin", "model": "A clean film on a clean face, at 0 K. It is strained to a common cell with at least six of its atoms to a layer, and never to a smaller one or a multiple of that, even where the two lattices match, so it usually meets the face at many different sites. The work of adhesion is the work to part them, or twice the metal's surface energy if that is less. The contact angle follows from it by the Young–Dupré equation.", "method": "r²SCAN+rVV10 with PAW at 450 eV, in the DFT code. The learned potential PET-MAD searched for the face's reconstruction and the film's placing, and DFT relaxed the lowest that it found, with the ceramic's lower half held and the film's outer layers rigid. There is no dipole correction. Each material's crystal and surface energy, and an insulator's band edges, were calculated once beforehand, and aren't among this design's timed runs.", "check_against_measurements": {"summary": "No measurement of wetting was found for these crystals, so the values are unchecked. On insulating oxides and halides, the same method's changes were 0.73 J/m² off, against 0.84 for predicting none.", "properties": {}}, "work_of_adhesion_J_per_m2": 1.19, "work_to_part_J_per_m2": 1.71, "work_to_part_before_sides_relax_J_per_m2": 1.9, "work_to_part_by_PET_MAD_J_per_m2": 1.37, "given_back_as_sides_relax_J_per_m2": {"film": 0.1, "ceramic": 0.09}, "contact_angle_degrees": 0, "metal_surface_energy_J_per_m2": 0.59, "ceramic_surface_energy_mean_of_both_faces_J_per_m2": 2.08, "first_layer_above_highest_ceramic_atom_angstrom": 2.61, "first_layer_to_nearest_ceramic_atom": {"Sn–Si": {"least_angstrom": 2.96, "mean_angstrom": 3.27, "film_atoms": 8, "film_atoms_near_the_least": 4, "near_means_within_angstrom": 0.35}, "Sn–Ru": {"least_angstrom": 2.74, "mean_angstrom": 2.93, "film_atoms": 8, "film_atoms_near_the_least": 6, "near_means_within_angstrom": 0.35}}, "in_the_top_angstrom_of_a_cell_of_the_bare_face": "1 Si and 1 Ru", "area_angstrom2": 71.8, "film_principal_strains": [-0.0087, -0.0223], "angle_as_laid_between_film_shortest_in_plane_bond_and_face_shortest_repeat_degrees": 14.9, "k_mesh": [4, 2, 1], "crystals": ["RuSi is indexed in Pm-3m, with a = 2.908 Å, as DFT relaxed it. It started from the Materials Project's entry mp-381, which PET-MAD relaxed first."], "structure_relaxed_by_PET_MAD": {"cell_angstrom": [[0.0, 5.816, 0.0], [-12.338, 0.0, 0.0], [0.0, 0.0, 28.792]], "elements": ["Si", "Si", "Si", "Si", "Si", "Si", "Ru", "Ru", "Ru", "Ru", "Ru", "Ru", "Si", "Si", "Si", "Si", "Si", "Si", "Ru", "Ru", "Ru", "Ru", "Ru", "Ru", "Si", "Si", "Si", "Si", "Si", "Si", "Ru", "Ru", "Ru", "Ru", "Ru", "Ru", "Si", "Si", "Si", "Si", "Si", "Si", "Ru", "Ru", "Ru", "Ru", "Ru", "Ru", "Sn", "Sn", "Sn", "Sn", "Sn", "Sn", "Sn", "Sn", "Sn", "Sn", "Sn", "Sn", "Sn", "Sn", "Sn", "Sn", "Sn", "Sn", "Sn", "Sn", "Sn", "Sn", "Sn", "Sn", "Sn", "Sn", "Sn", "Sn", "Sn", "Sn", "Sn", "Sn"], "positions_angstrom": [[-2.054, 1.458, 5.5], [-6.166, 1.458, 5.5], [-10.279, 1.458, 5.5], [-2.054, 4.366, 5.5], [-6.166, 4.366, 5.5], [-10.279, 4.366, 5.5], [-12.337, 5.815, 5.63], [-4.112, 5.815, 5.63], [-8.225, 5.815, 5.63], [-12.337, 2.907, 5.63], [-4.112, 2.907, 5.63], [-8.225, 2.907, 5.63], [0.0, 1.454, 7.602], [-4.113, 1.454, 7.602], [-8.225, 1.454, 7.602], [0.0, 4.362, 7.602], [-4.113, 4.362, 7.602], [-8.225, 4.362, 7.602], [-2.056, 0.0, 7.602], [-6.169, 0.0, 7.602], [-10.282, 0.0, 7.602], [-2.056, 2.908, 7.602], [-6.169, 2.908, 7.602], [-10.282, 2.908, 7.602], [-2.06, 1.438, 9.693], [-6.166, 1.474, 9.692], [-10.282, 1.452, 9.707], [-2.059, 4.379, 9.692], [-6.166, 4.342, 9.692], [-10.283, 4.366, 9.707], [-0.006, 0.002, 9.672], [-4.088, 0.001, 9.64], [-8.244, 0.002, 9.618], [0.017, 2.91, 9.615], [-4.136, 2.909, 9.644], [-8.219, 2.91, 9.667], [-12.346, 1.516, 11.656], [-4.112, 1.448, 11.673], [-8.215, 1.401, 11.654], [-12.346, 4.302, 11.654], [-4.111, 4.369, 11.676], [-8.216, 4.418, 11.654], [-2.052, 5.818, 11.772], [-6.167, 5.815, 11.631], [-10.294, 5.817, 11.738], [-2.056, 2.909, 11.636], [-6.177, 2.907, 11.778], [-10.271, 2.908, 11.723], [-8.15, 8.725, 14.152], [-11.293, 8.731, 14.335], [-14.388, 8.743, 14.373], [-17.431, 8.733, 14.413], [-9.159, 5.815, 14.324], [-12.299, 5.822, 14.154], [-15.352, 5.839, 14.423], [-18.379, 5.82, 14.356], [-6.726, 5.824, 17.362], [-9.82, 5.827, 17.328], [-12.878, 5.828, 17.427], [-15.978, 5.826, 17.447], [-7.513, 8.731, 17.411], [-10.575, 8.734, 17.321], [-13.667, 8.735, 17.371], [-16.751, 8.733, 17.454], [-8.261, 8.733, 20.358], [-11.345, 8.733, 20.358], [-14.43, 8.733, 20.358], [-17.514, 8.733, 20.358], [-9.032, 5.825, 20.358], [-12.116, 5.825, 20.358], [-15.201, 5.825, 20.358], [-18.285, 5.825, 20.358], [-6.718, 5.825, 23.292], [-9.803, 5.825, 23.292], [-12.887, 5.825, 23.292], [-15.972, 5.825, 23.292], [-7.49, 8.733, 23.292], [-10.574, 8.733, 23.292], [-13.659, 8.733, 23.292], [-16.743, 8.733, 23.292]]}, "structure_relaxed_by_DFT": {"cell_angstrom": [[0.0, 5.816, 0.0], [-12.338, 0.0, 0.0], [0.0, 0.0, 28.792]], "elements": ["Si", "Si", "Si", "Si", "Si", "Si", "Ru", "Ru", "Ru", "Ru", "Ru", "Ru", "Si", "Si", "Si", "Si", "Si", "Si", "Ru", "Ru", "Ru", "Ru", "Ru", "Ru", "Si", "Si", "Si", "Si", "Si", "Si", "Ru", "Ru", "Ru", "Ru", "Ru", "Ru", "Si", "Si", "Si", "Si", "Si", "Si", "Ru", "Ru", "Ru", "Ru", "Ru", "Ru", "Sn", "Sn", "Sn", "Sn", "Sn", "Sn", "Sn", "Sn", "Sn", "Sn", "Sn", "Sn", "Sn", "Sn", "Sn", "Sn", "Sn", "Sn", "Sn", "Sn", "Sn", "Sn", "Sn", "Sn", "Sn", "Sn", "Sn", "Sn", "Sn", "Sn", "Sn", "Sn"], "positions_angstrom": [[-2.054, 1.458, 5.5], [-6.166, 1.458, 5.5], [-10.279, 1.458, 5.5], [-2.054, 4.366, 5.5], [-6.166, 4.366, 5.5], [-10.279, 4.366, 5.5], [-12.337, 5.815, 5.63], [-4.112, 5.815, 5.63], [-8.225, 5.815, 5.63], [-12.337, 2.907, 5.63], [-4.112, 2.907, 5.63], [-8.225, 2.907, 5.63], [0.0, 1.454, 7.602], [-4.113, 1.454, 7.602], [-8.225, 1.454, 7.602], [0.0, 4.362, 7.602], [-4.113, 4.362, 7.602], [-8.225, 4.362, 7.602], [-2.056, 0.0, 7.602], [-6.169, 0.0, 7.602], [-10.282, 0.0, 7.602], [-2.056, 2.908, 7.602], [-6.169, 2.908, 7.602], [-10.282, 2.908, 7.602], [-2.057, 1.444, 9.687], [-6.166, 1.469, 9.687], [-10.281, 1.453, 9.693], [-2.057, 4.376, 9.686], [-6.166, 4.349, 9.687], [-10.281, 4.365, 9.693], [-0.008, 0.002, 9.668], [-4.083, 0.002, 9.644], [-8.242, 0.002, 9.626], [0.014, 2.91, 9.622], [-4.14, 2.91, 9.65], [-8.212, 2.91, 9.667], [-12.344, 1.509, 11.683], [-4.111, 1.451, 11.705], [-8.218, 1.408, 11.683], [-12.343, 4.311, 11.683], [-4.111, 4.368, 11.705], [-8.218, 4.411, 11.683], [-2.055, 5.82, 11.741], [-6.162, 5.817, 11.63], [-10.288, 5.817, 11.699], [-2.061, 2.912, 11.636], [-6.165, 2.909, 11.755], [-10.275, 2.909, 11.685], [-8.227, 8.724, 14.24], [-11.333, 8.724, 14.349], [-14.456, 8.73, 14.379], [-17.527, 8.717, 14.491], [-9.098, 5.815, 14.342], [-12.191, 5.818, 14.258], [-15.237, 5.821, 14.487], [-18.306, 5.808, 14.364], [-6.781, 5.82, 17.32], [-9.866, 5.821, 17.303], [-12.941, 5.822, 17.334], [-16.042, 5.82, 17.409], [-7.453, 8.728, 17.314], [-10.535, 8.729, 17.298], [-13.618, 8.73, 17.329], [-16.696, 8.728, 17.41], [-8.265, 8.734, 20.301], [-11.35, 8.734, 20.301], [-14.434, 8.734, 20.301], [-17.519, 8.734, 20.301], [-9.036, 5.826, 20.301], [-12.121, 5.826, 20.301], [-15.206, 5.826, 20.301], [-18.29, 5.826, 20.301], [-6.723, 5.826, 23.235], [-9.808, 5.826, 23.235], [-12.892, 5.826, 23.235], [-15.977, 5.826, 23.235], [-7.494, 8.734, 23.235], [-10.579, 8.734, 23.235], [-13.663, 8.734, 23.235], [-16.748, 8.734, 23.235]]}, "work_of_adhesion_is_capped": "The calculated work to part is larger than the metal's own work of cohesion, so the work of adhesion is the latter. The work to part is the interface's, and a margin of under about 0.1 J/m² doesn't settle which would break first.", "run_times": ["search of a film's placings with PET-MAD (80 atoms): 45 s on 16 vCPUs (Intel Xeon).", "r²SCAN+rVV10 relaxation of a slab, 5 runs (32 to 80 atoms): 31 to 120 s each on 16 vCPUs (AMD EPYC, Intel Xeon)."]}